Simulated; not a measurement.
{"material": "amorphous Sn₆₁Si₂₇In₁₂ oxide", "family": "amorphous oxide semiconductors", "design": {"base": "Sn", "second": "In", "second_percent": 12, "third": "Si", "third_percent": 27, "fourth": null, "fourth_percent": 0}, "nominal_atomic_percent": {"In": 4.08, "O": 65.99, "Si": 9.18, "Sn": 20.75}, "method": "One cell of this glass, which learned potentials quenched from the melt and DFT then relaxed. One cell's values scatter about the glass's. Springs kept the hot anions from pairing. So fast a quench leaves more disorder than a real glass has, and the composition may really crystallise or unmix. VASP then calculated the cells in r²SCAN+rVV10 at one k-point, without spin. A cell counts as relaxed if no force is over 0.15 eV/Å. A learned potential proposes how the ions follow a strain or a field, and directions in which it slides are pinned. That can leave one cell's modulus a fifth too high. The moduli are Voigt's averages, an upper bound. Neighbours are counted within 1.32 times the cation's usual distance to its three nearest anions, and their means are over the cations. The mean bond length averages each kind of bond's median. The formation energy is from the elements' crystals and molecules, whose runs had their own cutoff and k-meshes, with no correction. The electrons' responses are plain r²SCAN's. ε∞ is from our DFT code, by perturbation theory on a 3×3×3 mesh, with the cells as VASP had relaxed them. The ions' part of κ is VASP's, with Born charges from a finite field at one k-point. The spectrum is VASP's, of independent electrons on a 3×3×3 mesh, with the empty bands raised by HSE06's shift. Tauc's line is fitted where α is 30,000 to 200,000 per cm, and no gap is given where it ends well below the cells' lowest transitions. The index is at 633 nm, from our DFT code's ε∞, with that spectrum's dispersion.", "check_against_measurements": {"summary": "Against measurements on dense films and bulk glasses of oxides and oxynitrides, this method's mean error, and its root-mean-square error in a change, were: density 1% low and 5% (45 cases); Young's modulus 18% low and 21% (29 cases); index 1% high and 3% (34 cases); dielectric constant κ 3% low and 37% (76 cases); Tauc gap 13% low and 23% (31 cases, and 1 with no value). Over amorphous materials of all sorts, they were 1% high and 2% for 50 bond lengths, and 1% high and 13% for 53 coordination numbers. No formation energy or thermal conductivity was compared. Those cases had ε∞ from VASP's finite field at one k-point, so the index and κ with our DFT code's ε∞ haven't been compared with measurements.", "properties": {"density": {"bar": "met", "least_change_taken_as_resolved": "12%"}, "Young's modulus": {"bar": "missed, with an error in a change of 21% (23% among films), against a bar of 11% and 64% for predicting no change", "least_change_taken_as_resolved": "26%"}, "refractive index": {"bar": "missed, with an error in a change of 4.1% among films, against a bar of 3.5% and 19% for predicting no change", "least_change_taken_as_resolved": "7%"}, "dielectric constant κ": {"bar": "missed, with an error in a change of 37% (45% among films), against a bar of 15% and 90% for predicting no change", "least_change_taken_as_resolved": "57%"}, "mean bond length": {"bar": "missed, with an error in a change of 2.7% among films, against a bar of 2% and 22% for predicting no change", "least_change_taken_as_resolved": "4%"}, "mean coordination number": {"bar": "missed, with an error in a change of 13% (15% among films), against a bar of 10% and 69% for predicting no change", "least_change_taken_as_resolved": "17%"}}}, "atoms_in_the_cell": {"In": 4, "O": 64, "Si": 9, "Sn": 20}, "density_g_per_cm3": 5.643, "youngs_modulus_gpa": 118.075, "mean_coordination": 5.333, "mean_bond_length_angstrom": 1.99, "formation_energy_ev_per_atom": -2.06, "static_dielectric_constant": 13.405, "refractive_index": 1.972, "bulk_modulus_gpa": 106.112, "shear_modulus_gpa": 44.911, "electronic_dielectric_constant": 3.753, "hse06_gap_between_levels_at_gamma_ev": 2.899, "failures": [], "structure_from_the_learned_potential": {"cubic_cell_side_angstrom": 10.665, "positions_angstrom": {"In": [[9.912, 8.92, 7.636], [1.694, 3.927, 0.968], [8.534, 3.917, 9.235], [2.573, 7.933, 6.717]], "O": [[7.547, 0.243, 0.192], [1.912, 5.022, 5.959], [8.722, 2.277, 7.833], [6.522, 10.179, 8.551], [7.308, 9.326, 4.112], [2.248, 6.263, 8.233], [7.962, 7.454, 2.426], [5.914, 9.729, 5.989], [1.508, 9.663, 2.807], [9.08, 3.167, 5.16], [10.377, 4.18, 1.482], [0.33, 3.932, 7.91], [1.137, 9.496, 6.919], [7.49, 8.219, 10.089], [2.869, 10.061, 0.3], [3.702, 4.48, 0.892], [4.786, 6.623, 10.385], [2.459, 3.34, 3.167], [5.333, 9.489, 0.089], [6.86, 6.466, 4.679], [3.998, 8.666, 8.16], [6.407, 2.039, 4.516], [4.404, 9.009, 2.639], [3.677, 0.774, 3.236], [2.402, 3.16, 9.682], [8.172, 8.324, 6.557], [5.835, 5.832, 2.404], [8.38, 5.034, 2.861], [4.513, 1.528, 10.517], [0.147, 6.663, 2.821], [3.657, 0.063, 5.948], [1.346, 7.507, 4.881], [6.466, 4.235, 9.871], [9.158, 9.87, 2.16], [4.294, 4.204, 8.183], [8.33, 0.267, 5.989], [3.779, 8.194, 4.993], [2.815, 5.752, 3.377], [1.004, 1.223, 4.985], [10.465, 1.683, 2.556], [1.694, 8.226, 9.669], [6.098, 0.395, 2.563], [4.051, 4.224, 4.795], [9.209, 10.434, 8.732], [2.829, 2.632, 6.66], [8.455, 5.63, 10.433], [2.108, 1.816, 1.21], [9.671, 6.229, 5.353], [10.43, 7.079, 8.254], [0.631, 1.31, 8.335], [6.647, 4.021, 6.324], [0.805, 5.678, 10.402], [6.286, 6.564, 7.882], [3.072, 0.57, 8.38], [5.743, 1.669, 7.131], [5.546, 2.953, 2.178], [9.498, 2.157, 10.142], [0.31, 0.095, 0.182], [2.512, 7.625, 1.295], [0.5, 4.245, 4.262], [9.657, 8.521, 4.246], [10.112, 7.943, 0.432], [8.059, 2.179, 2.336], [8.781, 5.016, 7.439]], "Si": [[9.689, 1.274, 8.719], [8.511, 8.836, 3.141], [1.004, 6.791, 9.222], [7.221, 6.143, 3.149], [2.226, 4.493, 4.394], [6.533, 1.921, 2.915], [7.525, 9.569, 5.725], [6.854, 9.698, 10.052], [10.528, 7.174, 4.324]], "Sn": [[2.273, 4.206, 7.886], [7.595, 2.144, 6.147], [10.339, 4.517, 6.159], [7.508, 6.139, 6.465], [4.71, 9.963, 4.365], [2.732, 7.843, 3.285], [4.789, 3.272, 6.399], [1.872, 0.747, 6.672], [9.574, 3.404, 3.188], [2.042, 1.088, 10.01], [1.682, 1.132, 3.131], [4.645, 3.46, 10.103], [4.477, 0.158, 1.393], [9.216, 0.838, 1.093], [0.994, 9.012, 0.942], [6.646, 6.431, 9.806], [9.843, 6.134, 1.136], [4.841, 10.494, 7.642], [3.72, 8.237, 10.178], [4.435, 4.483, 2.764]]}}, "structure_relaxed_by_dft": {"cubic_cell_side_angstrom": 10.654, "positions_angstrom": {"In": [[9.897, 8.91, 7.62], [1.686, 3.929, 0.954], [8.517, 3.91, 9.243], [2.565, 7.914, 6.705]], "O": [[7.541, 0.246, 0.202], [1.928, 5.045, 5.958], [8.701, 2.269, 7.837], [6.522, 10.181, 8.536], [7.294, 9.319, 4.103], [2.263, 6.253, 8.253], [7.968, 7.438, 2.425], [5.905, 9.722, 5.984], [1.51, 9.65, 2.813], [9.07, 3.155, 5.17], [10.367, 4.179, 1.496], [0.332, 3.91, 7.891], [1.137, 9.489, 6.905], [7.503, 8.21, 10.065], [2.868, 10.057, 0.297], [3.697, 4.472, 0.887], [4.778, 6.611, 10.375], [2.455, 3.327, 3.18], [5.337, 9.469, 0.078], [6.834, 6.472, 4.676], [3.985, 8.661, 8.149], [6.393, 2.019, 4.52], [4.409, 8.989, 2.629], [3.678, 0.767, 3.222], [2.396, 3.158, 9.659], [8.155, 8.304, 6.551], [5.831, 5.823, 2.386], [8.37, 5.022, 2.883], [4.518, 1.525, 10.502], [0.151, 6.68, 2.816], [3.654, 0.07, 5.931], [1.35, 7.502, 4.88], [6.456, 4.223, 9.86], [9.165, 9.846, 2.14], [4.297, 4.197, 8.164], [8.325, 0.263, 5.982], [3.788, 8.181, 4.986], [2.809, 5.748, 3.367], [0.999, 1.229, 4.978], [10.456, 1.679, 2.564], [1.681, 8.229, 9.656], [6.102, 0.388, 2.557], [4.064, 4.235, 4.787], [9.198, 10.411, 8.741], [2.82, 2.638, 6.635], [8.441, 5.622, 10.446], [2.096, 1.829, 1.2], [9.658, 6.232, 5.351], [10.433, 7.061, 8.215], [0.629, 1.3, 8.323], [6.642, 4.028, 6.308], [0.798, 5.667, 10.395], [6.272, 6.568, 7.886], [3.076, 0.586, 8.368], [5.732, 1.674, 7.134], [5.54, 2.954, 2.184], [9.495, 2.158, 10.138], [0.311, 0.099, 0.185], [2.509, 7.612, 1.287], [0.499, 4.248, 4.273], [9.645, 8.527, 4.254], [10.114, 7.92, 0.406], [8.053, 2.179, 2.342], [8.764, 5.018, 7.454]], "Si": [[9.678, 1.266, 8.713], [8.503, 8.831, 3.137], [0.998, 6.787, 9.218], [7.21, 6.135, 3.149], [2.223, 4.497, 4.395], [6.527, 1.915, 2.915], [7.515, 9.554, 5.72], [6.864, 9.691, 10.035], [10.519, 7.179, 4.328]], "Sn": [[2.272, 4.21, 7.868], [7.582, 2.137, 6.151], [10.312, 4.52, 6.162], [7.481, 6.127, 6.462], [4.707, 9.952, 4.357], [2.73, 7.838, 3.277], [4.785, 3.27, 6.385], [1.869, 0.749, 6.661], [9.57, 3.395, 3.201], [2.038, 1.086, 9.998], [1.688, 1.141, 3.129], [4.635, 3.455, 10.08], [4.489, 0.148, 1.38], [9.211, 0.845, 1.099], [0.988, 9.006, 0.944], [6.641, 6.427, 9.808], [9.83, 6.128, 1.145], [4.834, 10.483, 7.636], [3.71, 8.226, 10.161], [4.427, 4.48, 2.758]]}}, "run_times": ["r²SCAN response to a field in our DFT code, 4 runs (97 to 100 atoms): 25 to 38 s each on one H100."]}